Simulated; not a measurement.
{"formula": "LaV(PO4)2", "space_group": "C2/m", "property": "refractive index and optical absorption", "method": {"name": "r²SCAN+U by independent particles, moved to HSE06's gap, without excitons, local fields, phonons or spin–orbit coupling", "program": "dft", "known_error": "We have no test on magnets, and in our tests on 54 other crystals with direct gaps over 1.2 eV, it missed the refractive index measured below the gap by 3% on average."}, "notes": ["The onsets share the error of HSE06's gap. In our tests on seven magnetic oxides of Ti or V, HSE06's gap was 0.9 to 2.2 eV wider than the measured one.", "The remaining notes are on the crystal's structure and ground state.", "In our tests on oxides, the gap in r²SCAN with a U missed measured ones by 0.5 eV on average, and was about as often too wide as too narrow.", "r²SCAN+U can choose the wrong magnetic order, or give one to a crystal that really has none.", "With a U, an order of the d orbitals can distort a crystal far more than it really does."], "caution": "Some of these results are doubtful; see the notes after them.", "structure": {"cell": {"a": 8.865, "b": 5.116, "c": 6.794, "beta": 90.98}, "sites": [["La", "2a", 0, 0, 0], ["V", "2c", 0, 0, 0.5], ["P", "4i", 0.3337, 0, 0.2365], ["O", "4i", 0.1713, 0, 0.3073], ["O", "4i", 0.3324, 0, 0.0118], ["O", "8j", 0.0816, 0.2548, 0.6919]], "relaxed_in": "r²SCAN+U (U = 1 eV on V)", "starting_structure": "a calculated one from the Alexandria database"}, "values": {"refractive_index_at_long_wavelengths": 1.76, "electronic_permittivity": 3.08, "refractive_index_at_589_nm": 1.78, "refractive_index_at_589_nm_by_polarisation": {"at 18° from a": 1.74, "along b": 1.79, "at 19° from c": 1.81}, "birefringence_at_long_wavelengths": 0.056, "birefringence_at_589_nm": 0.061, "abbe_number": 42, "onset_of_direct_absorption_at_1_per_μm_eV": 3.5, "onset_above_band_gap_eV": 0.26, "onset_of_direct_absorption_at_10_per_μm_eV": 5.33, "direct_absorption_at_589_nm_per_μm": 0, "efficiency_of_an_ideal_solar_cell_0.5_μm_thick_by_direct_absorption_percent": 0.6}, "ground_state": {"method": "r²SCAN+U", "program": "dft", "energy_above_hull_meV_per_atom": 44, "magnetic_order": "antiferromagnetic"}, "notes_on_the_results": {"notes": ["Every transition is moved up by 1.67 eV, which makes the least direct gap 3.26 eV, as in HSE06. That is also its band gap, to within 0.02 eV.", "The transition across r²SCAN+U's least direct gap is forbidden or nearly so: its Kane energy 2|p|²/m is under 0.01 eV. No transition at that point up to 3.0 eV higher has a mean Kane energy of 1 eV.", "Some polarisation reaches 1 per μm at 3.49 eV, but from 3.64 to 4.53 eV none does, and only at 5.21 eV do they all. The first polarisation lies along b and the last at 28° from a, 90° apart. In between, the strongest absorption falls back to 0.00 per μm, at 3.92 eV.", "Up to 10 eV, the mean ε₂, smoothed by 0.1 eV, has 5 peaks, of which the lowest in energy and the most prominent are 0.16 at 3.6 eV, 0.86 at 5.5 eV, 2.0 at 7.4 eV and 2.8 at 9.1 eV.", "The shift exceeds the gap that it corrects, so the strength of the absorption near the edge is uncertain. Where that absorption is strong, the index is uncertain too, even at long wavelengths. In a magnet one shift for all transitions is crude, and those within an ion's own shell, which colour many such crystals, are missing. r²SCAN+U misplaces the f levels of La, so the transitions from or to them are unreliable.", "A weaker band lies below the main absorption, and the onset at 1 per μm may be either's.", "The remaining notes are on the crystal's structure and ground state.", "The crystal's relaxation began in space group P-3m1 with 12 atoms in the primitive cell, and didn't keep that symmetry."]}, "run_times": {"this_property": ["HSE06 single point with band energies (24 atoms, 36 k-points, bands at 5 k-points, spin-polarised): 87 s on 16 vCPUs (AMD EPYC).", "r²SCAN+U single point with independent-particle optics (24 atoms, 144 k-points, 185 bands, k·p interpolation between the k-points, spin-polarised): 86 s on 16 vCPUs (AMD EPYC).", "r²SCAN+U single point with independent-particle optics (24 atoms, 144 k-points, 1 k-point for the optics, 68 empty bands, spin-polarised): 37 s on 16 vCPUs (AMD EPYC).", "Together these used 56 vCPU-minutes."]}}